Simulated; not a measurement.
{"fragment": "Mo(C6H6)", "formula": "MoC6H6", "abbreviations": {"C6H6": "benzene, C6H6"}, "face": "Mo(111)", "about": "Part of a network of reactions for the thermal atomic layer deposition of Mo on itself. The slab was cut from the crystal at rev-vdW-DF2's lattice (a = 3.149 Å), and is 9.7 Å thick, with its lowest 50% of atoms held. In rev-vdW-DF2 its surface energy is 8% above that of the lowest face that was tried, (110). In rev-vdW-DF2's tests of this slab with Cl, CO and an adatom, a finer k-mesh than the energies' moved an energy of adsorption by up to 0.03 eV (1.5%), a wider cell (where the site was the same) by 0.010 eV (0.6%), and more held layers by 0.06 eV (3.7%), where the percentages are of those energies' mean size.", "method": "Plane-wave PAW DFT. rev-vdW-DF2 made the structures and vibrations, from starts that learned potentials proposed, and r²SCAN+rVV10, optB88-vdW and RPBE are single points on those structures. optB88-vdW is close kin to rev-vdW-DF2, so their agreement shows little, and RPBE has no dispersion, so it binds large fragments too weakly. A star marks what is adsorbed. Each fragment is alone in its cell on a clean face, where a film that grows is crowded and rough. Energies are electronic, with no zero-point energy unless they say so. The slab is Mo84, with its lowest 42 atoms held, in a cell of 1.20 nm² by 27.5 Å, with a dipole correction. Its k-mesh is 2×2 shifted for structures and 3×3 shifted for energies, which are extrapolated from a Gaussian smearing of 0.2 eV. Each energy had a search for lower electronic states. rev-vdW-DF2's also tested for a magnet, and the other methods have spin only where it found one. Free molecules and solids were relaxed in rev-vdW-DF2 too, in cells and meshes of their own, and each method has one cutoff for them and the slab. Atoms count as bonded within 1.22 times the sum of their covalent radii plus 0.1 Å, and hollows of different stacking aren't told apart. Wavenumbers are with the slab held still, so by the reduced mass the stretch of a bond to one of its atoms is too low, by up to about half where that atom is much the lighter.", "search": "The learned potential PET-MAD relaxed 112 starts, which were made by docking it at random sites. It then tried 96 changes to the lowest. Another learned potential relaxed 144 more starts. DFT relaxed 4 of the proposed structures.", "known_errors": ["Against 9 binding energies of H, O and small molecules on Ru, Rh and Ir, derived from measurements, the mean absolute error was 0.33 eV (29% of the mean size) in rev-vdW-DF2, 0.49 (43%) in r²SCAN+rVV10, 0.33 (29%) in optB88-vdW and 0.29 (25%) in RPBE. In rev-vdW-DF2, all of them were too strong. RPBE's error is mostly that of NH₃ and two alkanes, which it binds too weakly or not at all. In rev-vdW-DF2, 7 differences between them of over 0.2 eV (0.61 on average) were 25% off, and 100% had the right sign. So rev-vdW-DF2 missed our pass mark (0.2 eV and 25%, with differences under 50% off and 85% right in sign). Trends between faces are barely tested. No measured case had a halogen, a precursor or a large ligand, or was on Mo or a compound.", "In all 26 whole reactions that were checked against tabulated enthalpies (of metal halides, carbonyls and RuO₄), all four methods put the way from the gaseous precursor to the film too far uphill, by a mean 1.6 to 1.9 eV a molecule (47% to 57% of the mean size). Their spread doesn't show this error, and how it's shared among the steps is unknown.", "A random 75 early fragments were searched again, about three times as hard and from another seed. In rev-vdW-DF2 that found a state over 0.1 eV lower (3% of a mean formation energy) in 6 of them, by at most 0.8 eV. The larger ones among them had had about 50 to 65 starts on PET-MAD, where later ones have 112."], "first_starts_that_became_something_else_on_PET-MAD": {"MoH(cyclo[CCHCHCHCHCH])*": 1, "Mo(cyclo[CCHCHCHCHCH])* + H*": 1}, "formation_energy_eV": {"reaction": "Mo(solid) + 6 CH4(g) → Mo(C6H6)* + 9 H2(g)", "rev-vdW-DF2": 4.17, "r²SCAN+rVV10": 4.78, "optB88-vdW": 4.19, "RPBE": 5.9, "range": "1.73 eV, 36% of their mean size (0.61 eV without RPBE)", "signs": "agree"}, "in_rev-vdW-DF2": {"bonded": "Mo to 7 Mo", "bonds_to_the_slab_Å": {"Mo1–Mo(s)": [2.6, 2.77, 2.78, 2.78, 3.11, 3.11, 3.11]}, "own_bonds_Å": {"Mo1–C2": 2.34, "Mo1–C4": 2.34, "C2–C4": 1.42, "Mo1–C6": 2.34, "C4–C6": 1.42, "Mo1–C8": 2.34, "C6–C8": 1.42, "Mo1–C10": 2.34, "C8–C10": 1.42, "Mo1–C12": 2.34, "C2–C12": 1.42, "C10–C12": 1.42}, "bader_charge_e": -0.08, "bader_charges_e": {"Mo1": 0.37, "C2": -0.14, "C4": -0.11, "C6": -0.14, "C8": -0.11, "C10": -0.14, "C12": -0.11}, "work_function_eV": {"clean": 4.27, "with_it": 3.73}, "d_band_centre_of_the_bonded_atoms_when_clean_eV": -0.17, "largest_move_of_a_slab_atom_Å": 0.11, "wavenumbers_cm-1": "39 52 55 135 141 141 316 325 326 396 396 587 587 593 753 810 811 856 856 894 946 981 981 990 1113 1116 1121 1304 1373 1407 1408 1456 1456 3055 3056 3058 3101 3104 3105", "poses_and_their_eV_above_it_on_the_structures_mesh": [["Mo to 7 Mo", 0.0], ["Mo to 7 Mo; C to 2 Mo (×3); C to 1 Mo (×2); H to 1 Mo", 0.06], ["Mo to 7 Mo; C to 2 Mo; C to 1 Mo (×4)", 0.36]], "structure_Å": "Mo1 0.00 0.00 1.05; C2 -0.20 1.41 2.90; H3 -0.35 2.49 2.94; C4 1.12 0.88 2.91; H5 1.98 1.55 2.90; C6 1.32 -0.53 2.90; H7 2.34 -0.94 2.94; C8 0.20 -1.41 2.91; H9 0.36 -2.49 2.90; C10 -1.12 -0.88 2.90; H11 -1.98 -1.55 2.94; C12 -1.32 0.53 2.91; H13 -2.33 0.94 2.91; Mo(s) 0.00 0.00 -1.55; Mo(s) -2.53 0.49 -0.69; Mo(s) 0.84 -2.44 -0.69; Mo(s) 1.69 1.95 -0.69; Mo(s) -0.85 2.44 0.04; Mo(s) 2.54 -0.49 0.04; Mo(s) -1.70 -1.95 0.04"}, "run_times": ["a search for a fragment's poses with the learned potential PET-MAD (97 atoms): 901 s on 16 vCPUs (Intel Xeon).", "relaxations with a learned potential, and not DFT (97 atoms): 18 s on one shared H100.", "rev-vdW-DF2 relaxation of a slab, 5 runs (84 to 97 atoms): 71 to 500 s each on 16 vCPUs (AMD EPYC, Intel Xeon).", "rev-vdW-DF2 single point on a slab, with a search for lower electronic states, 4 runs (84 to 97 atoms): 73 to 914 s each on 16 vCPUs (AMD EPYC, Intel Xeon).", "r²SCAN+rVV10 single point on a slab, with a search for lower electronic states, 2 runs (84 to 97 atoms): 220 to 641 s each on 16 vCPUs (AMD EPYC, Intel Xeon).", "optB88-vdW single point on a slab, with a search for lower electronic states, 2 runs (84 to 97 atoms): 70 to 106 s each on 16 vCPUs (AMD EPYC, Intel Xeon).", "RPBE single point on a slab, with a search for lower electronic states, 2 runs (84 to 97 atoms): 80 to 136 s each on 16 vCPUs (AMD EPYC, Intel Xeon).", "rev-vdW-DF2 force constants of an adsorbate by finite differences in the DFT code, 3 runs (97 atoms): 670 to 919 s each on 16 vCPUs (AMD EPYC, Intel Xeon)."]}